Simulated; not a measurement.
{"reaction": "Ru(OAc)2 → Ru(OAc) + OAc", "what": "Loss of OAc from bis(acetato)ruthenium as a radical, in the gas", "ligands": {"OAc": "acetato"}, "about": "Each species is calculated as one uncharged molecule in vacuum, in its lowest form found, whatever its form in a real solid, liquid or vapour. Molecules are chosen to fill series, and some have never been made.", "series": ["Loss of OAc from M(OAc)2 as a radical, in the gas", "Loss of X from RuX2 as a radical, in the gas"], "method": {"program": "The DFT code, in Gaussian basis sets, with all electrons and scalar relativity (X2C).", "structures": "Shapes, conformers and spins were searched with the learned potential OrbMol-v2. The lowest few of each spin were then relaxed in PBE0-D3(BJ), which also gave the harmonic vibrations. That used x2c-TZVPPall on C and H, and the energies' basis on other atoms.", "energies": "Single points on those structures, each with a search for lower electronic states, in x2c-TZVPPall (quadruple zeta from K on) with added diffuse functions, and with no counterpoise correction. Open shells are unrestricted, and so is a singlet where that lowers it. Each species has the spin that is lowest in ωB97M-V, which is the main method. ωB97M(2) is a double hybrid. Its second-order term can fail badly for a partly filled d shell, above all in the first row.", "thermal_terms": "An ideal gas at 1 bar, of rigid rotors with PBE0-D3(BJ)'s unscaled harmonic vibrations. The entropy of modes under about 100 cm⁻¹ is damped by Grimme's formula. Only one conformer counts, so entropies and free energies of floppy molecules are rough. All the methods share these terms, and the spin–orbit shift.", "charges_and_bond_orders": "Intrinsic charges and spin populations come from the DFT code's own form of intrinsic atomic orbitals, and bond orders are Wiberg–Mayer indices in similar orbitals.", "spin_orbit_coupling": "Its shift is that of self-consistent two-component PBE0, in a triple-zeta basis with spin–orbit core potentials on heavy atoms. A light degenerate radical has its first-order lowering instead, and a free F, Cl or Br atom has its hydride's shift plus that lowering (an atom's from the DFT code's built-in PBE atom)."}, "check_against_measurements": "This reaction counts as unchecked, as the check had too few cases like it. On 30 measured transition metals' bond enthalpies (nearly all to F, Cl or methyl, and none of them to Zr or Hf), ωB97M-V is off by a mean of 18 kJ/mol (4.8%), and passes the marks that were set beforehand.", "check_of_the_search": "Of 139 random reactions that were searched again, with 2.5 times the effort and other random starts, 0 of 263 species and 2 of 32 saddles came out over 4 kJ/mol lower. The largest fall in a barrier was 41 kJ/mol (13%). The reaction enthalpies moved by a mean of 0.1 kJ/mol (0.04%). That leaves out 1 whose repeat hadn't ended.", "products_less_reactants": {"enthalpy_at_298_K_kJ_per_mol": {"ωB97M-V": 451.8, "PBE0-D3(BJ)": 439.2, "r²SCAN-D4": 441.6, "ωB97M(2)": 469.9}, "agreement": "The 4 values agree on its sign. They span 31 kJ/mol, or 7% of ωB97M-V's.", "no_value": {"CCSD(T)": "A run failed, or lacked memory."}, "its_parts_kJ_per_mol": {"ωB97M-V electronic energy": 463.2, "spin–orbit shift": 0.2, "PBE0-D3(BJ) zero-point energy": -14.1, "heating to 298 K": 2.4}, "PBE0-D3(BJ)_entropy_at_298_K_J_per_mol_K": 204, "ωB97M-V_Gibbs_energy_at_1_bar_kJ_per_mol": {"298 K": 391, "500 K": 349, "700 K": 307}, "D3(BJ)_dispersion's_part_of_PBE0's_value_kJ_per_mol": 7.3}, "the_broken_bond_in_PBE0-D3(BJ)": {"ligand": "OAc", "binds": "by 2 of its 2 possible donor atoms", "distances_Å": {"Ru–O": [2.07, 2.071]}, "sum_of_those_bonds'_orders": 0.83, "ligand's_intrinsic_charge_e": -0.47, "ligand's_Bader_charge_e": -0.59, "electronic_energy_to_part_the_unrelaxed_fragments_kJ_per_mol": 473, "their_relaxation_afterwards_kJ_per_mol": {"the rest": -15, "the ligand": -6}}, "ceilings_on_the_rate": {"method": "A rough ceiling, as no path was searched: the equilibrium constant, times the rate at which the two products would rejoin if every collision of hard spheres 5 Å across did so, and at most kT/h. A barrier to rejoining, a change of spin or the need to line up makes the real rate lower, perhaps by powers of ten. It's the forward rate alone, in the high-pressure limit, so a small molecule at a reactor's pressure can be far slower, and a surface far faster. The rates aren't checked against measurements, and an error of 10 kJ/mol changes one 8-fold at 300 °C. The methods share their entropies, whose error can be tenfold too, and isn't in the spread.", "200 °C": {"log10_of_the_rate_per_s": {"ωB97M-V": -29.3, "PBE0-D3(BJ)": -27.9, "r²SCAN-D4": -28.2, "ωB97M(2)": -31.3}, "spread_across_methods_in_powers_of_ten": 3.4, "in_ωB97M-V": {"set_by": "the products' parting", "ΔH_kJ_per_mol": 450, "log10_of_the_prefactor_of_exp(−ΔH/RT)_per_s": 20.4}}, "300 °C": {"log10_of_the_rate_per_s": {"ωB97M-V": -20.6, "PBE0-D3(BJ)": -19.5, "r²SCAN-D4": -19.7, "ωB97M(2)": -22.3}, "spread_across_methods_in_powers_of_ten": 2.8, "in_ωB97M-V": {"set_by": "the products' parting", "ΔH_kJ_per_mol": 449, "log10_of_the_prefactor_of_exp(−ΔH/RT)_per_s": 20.3}}, "400 °C": {"log10_of_the_rate_per_s": {"ωB97M-V": -14.6, "PBE0-D3(BJ)": -13.6, "r²SCAN-D4": -13.8, "ωB97M(2)": -16.0}, "spread_across_methods_in_powers_of_ten": 2.4, "in_ωB97M-V": {"set_by": "the products' parting", "ΔH_kJ_per_mol": 448, "log10_of_the_prefactor_of_exp(−ΔH/RT)_per_s": 20.2}}}, "species": [{"species": "Ru(OAc)2", "name": "bis(acetato)ruthenium", "formula": "C4H6O4Ru", "spin": "triplet", "⟨S²⟩_in_ωB97M-V": 2.005, "spins_tried": ["singlet", "triplet", "quintet"], "electronic_energies_of_other_low_spins_over_this_one_kJ_per_mol": {"broken-symmetry singlet (a mixture of spins, with ⟨S²⟩ = 1.00 in ωB97M-V)": {"ωB97M-V": 33.0, "PBE0-D3(BJ)": 35.3, "r²SCAN-D4": 33.4, "ωB97M(2)": 34.9}}, "starts_relaxed": {"by the learned potential": 102, "by DFT, until clearly higher": 4}, "in_PBE0-D3(BJ)": {"bonds_to_the_centre": [{"ligand": "OAc", "count": 2, "binds": "by 2 of its 2 possible donor atoms", "distances_Å": {"Ru–O": [2.07, 2.071]}, "sum_of_those_bonds'_orders": 0.83, "ligand's_intrinsic_charge_e": -0.47}], "angles_degrees": {"O–Ru–O": [63, 117, 180]}, "centre's_charge_e": {"intrinsic": 0.94, "Bader": 1.19}, "centre's_intrinsic_spin_population": 1.97, "dipole_moment_D": 0.13, "highest_filled_level_eV": -6.14, "orbital_gap_eV": 3.72, "zero_point_energy_kJ_per_mol": 271.8, "entropy_at_298_K_J_per_mol_K": 424, "strongest_harmonic_infrared_bands_[cm⁻¹,km/mol]": [[417, 140], [694, 208], [1446, 132], [1534, 636], [1565, 328]], "atoms_Å": "Ru 0.000 0.000 0.000; O 0.623 -1.498 1.286; C -0.480 -1.442 1.909; C -0.760 -2.304 3.087; O -1.321 -0.596 1.479; H -1.831 -2.375 3.258; H -0.323 -3.291 2.939; H -0.292 -1.860 3.968; O 1.319 0.590 -1.484; C 0.479 1.439 -1.911; C 0.782 2.333 -3.059; O -0.625 1.493 -1.291; H 1.295 3.223 -2.686; H 1.444 1.830 -3.761; H -0.139 2.646 -3.546"}}, {"species": "Ru(OAc)", "name": "(acetato)ruthenium", "formula": "C2H3O2Ru", "spin": "quartet", "⟨S²⟩_in_ωB97M-V": 3.757, "spins_tried": ["doublet", "quartet", "sextet"], "electronic_energies_of_other_low_spins_over_this_one_kJ_per_mol": {"doublet": {"ωB97M-V": 29.9, "PBE0-D3(BJ)": 41.6, "r²SCAN-D4": 38.8, "ωB97M(2)": 26.8}}, "starts_relaxed": {"by the learned potential": 78, "by DFT, until clearly higher": 15}, "in_PBE0-D3(BJ)": {"bonds_to_the_centre": [{"ligand": "OAc", "count": 1, "binds": "by 2 of its 2 possible donor atoms", "distances_Å": {"Ru–O": [2.2, 2.201]}, "sum_of_those_bonds'_orders": 0.72, "ligand's_intrinsic_charge_e": -0.6}], "angles_degrees": {"O–Ru–O": [60]}, "centre's_charge_e": {"intrinsic": 0.6, "Bader": 0.67}, "centre's_intrinsic_spin_population": 2.86, "dipole_moment_D": 1.86, "highest_filled_level_eV": -5.47, "orbital_gap_eV": 3.05, "zero_point_energy_kJ_per_mol": 132.7, "entropy_at_298_K_J_per_mol_K": 343, "strongest_harmonic_infrared_bands_[cm⁻¹,km/mol]": [[687, 54], [1452, 66], [1465, 48], [1506, 205], [1572, 313]], "atoms_Å": "Ru 0.000 0.000 0.000; O 0.247 0.483 -2.133; C 1.478 0.215 -2.058; C 2.357 0.374 -3.260; O 1.973 -0.166 -0.960; H 3.183 -0.333 -3.224; H 1.780 0.251 -4.174; H 2.774 1.383 -3.252"}}, {"species": "OAc", "name": "the neutral radical of the acetato ligand", "formula": "C2H3O2", "smiles": "CC([O])=O", "spin": "doublet", "⟨S²⟩_in_ωB97M-V": 0.757}], "run_times": ["search over shapes, conformers and spins, with the learned potential OrbMol-v2, 3 runs (7 to 15 atoms): 19 to 203 s each on 4 vCPUs (AMD EPYC).", "PBE0-D3(BJ) relaxations and vibrations, in the DFT code (15 atoms): 1,002 s on 8 vCPUs (AMD EPYC).", "single points in four functionals, with PBE0's charges and bond orders, in the DFT code, 2 runs (15 atoms): 340 to 355 s each on 8 vCPUs (AMD EPYC).", "PBE0-D3(BJ) relaxations and vibrations, in the DFT code, 2 runs (7 to 8 atoms): 73 to 2,239 s each on 4 vCPUs (AMD EPYC).", "single points in four functionals, with PBE0's charges and bond orders, in the DFT code, 3 runs (7 to 8 atoms): 21 to 329 s each on 4 vCPUs (AMD EPYC).", "PBE0 single points without and with spin–orbit coupling, in the DFT code, 3 runs (7 to 15 atoms): 17 to 133 s each on 4 vCPUs (AMD EPYC).", "CCSD(T) in a triple-zeta basis, and MP2 in a quadruple-zeta one, in the DFT code, in which at least one calculation stopped for want of memory (15 atoms): 799 s on 16 vCPUs (AMD EPYC).", "CCSD(T) in a triple-zeta basis, and MP2 in a quadruple-zeta one, in the DFT code, in which at least one calculation stopped for want of memory (15 atoms): 610 s on 32 vCPUs (AMD EPYC).", "CCSD(T) in a triple-zeta basis, and MP2 in a quadruple-zeta one, in the DFT code, 3 runs (7 to 8 atoms): 58 to 1,706 s each on 8 vCPUs (AMD EPYC, Intel Xeon).", "PBE0-D3(BJ) single points of the two unrelaxed fragments, in the DFT code (8 atoms): 23 s on 4 vCPUs (AMD EPYC)."]}